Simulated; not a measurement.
{"formula": "TaNb3Mn4", "space_group": "P4/mmm", "property": "orbital make-up of the electronic states", "method": {"name": "r²SCAN, with Löwdin's projections of the states", "program": "our DFT code", "known_error": "In our tests on 61 crystals, our DFT code and VASP agreed within 0.05 eV on a centre and 1 point on a share nine times in ten, but another choice of orbitals often changes a share by 10 to 60% of itself, and typically moves a centre by 0.1 eV, or by 0.3 for an early metal's d and 0.7 for a metal's p."}, "notes": ["Our DFT code projects the states on free atoms' orbitals, made orthogonal by Löwdin's method, and our own script averages over energy, so counts and shares are approximate.", "A shell's centre is the mean energy of the middle 80% of its filled states, over all its element's atoms, and its marks are the means around their 10% and 90% points. Its count includes its share of the bonds, so a formally empty shell has one too.", "Energies are from the Fermi level, and states are counted down to −12 eV, or −17 for Ta 5d and Nb 4d. A shell may have gaps between its marks, so its centre is a mean and needn't be a level. Weight in a distant band can pull a mark far out, and the centre too.", "Densities of states are of both spins, and are converged to about 5%, except beside narrow peaks and in dips. Those at the Fermi level are averaged over about 0.1 eV, so beside a steep edge they take in its tail.", "The rest of the states lies in shells that aren't named, such as most elements' outer s, or in no orbital, as between the atoms. Most metals' empty p shells aren't projected on, so their neighbours' counts and shares take in part of that weight.", "These states are calculated without spin–orbit coupling, which would split Ta 5d."], "values": {"filled_shells": {"Ta 5d": {"electrons_per_atom": 4.0, "centre_eV": -2.89, "lower_mark_eV": -4.6, "upper_mark_eV": -1.3}, "Nb 4d": {"electrons_per_atom": 4.3, "centre_eV": -2.82, "lower_mark_eV": -4.4, "upper_mark_eV": -1.3}, "Mn 3d": {"electrons_per_atom": 5.9, "centre_eV": -1.94, "lower_mark_eV": -3.6, "upper_mark_eV": -0.8}}, "states_at_the_fermi_level_per_eV_per_atom": 0.29, "mean_states_per_eV_per_atom_in_ranges_from_the_fermi_level": {"−1.5 to 0 eV": 1.09, "−0.3 to 0 eV": 0.23, "0 to 0.3 eV": 0.31, "0 to 1.5 eV": 1.25}, "shares_at_the_fermi_level_percent": {"Mn 3d": 48, "Nb 4d": 24, "Ta 5d": 6, "the rest": 22}, "states_at_the_fermi_level_per_eV_per_atom_of_its_element": {"Ta 5d": 0.14, "Nb 4d": 0.19, "Mn 3d": 0.28}}, "structure": {"cell": {"a": 3.05, "c": 12.197}, "sites": [["Ta", "1a", 0, 0, 0], ["Nb", "1b", 0, 0, 0.5], ["Nb", "2g", 0, 0, 0.2499], ["Mn", "2h", 0.5, 0.5, 0.1246], ["Mn", "2h", 0.5, 0.5, 0.3749]], "relaxed_in": "r²SCAN", "starting_structure": "a calculated one from the Alexandria database"}, "ground_state": {"method": "r²SCAN", "program": "our DFT code", "energy_above_hull_meV_per_atom": 37, "magnetic_order": "none"}, "notes_on_the_results": {"notes": ["Within 1.5 eV of the Fermi level the density of states, per eV and atom and averaged over about 0.1 eV, is highest (2.94) at +1.10 eV. Within 1.5 eV of the Fermi level it is lowest (0.21) at −0.15 eV."]}, "run_times": {"this_property": ["Our DFT code, r²SCAN single point with density of states (8 atoms, 432 k-points, 2,646-point k-mesh for the density of states): 14 s on 16 vCPUs (AMD EPYC)."]}}